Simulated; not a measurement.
{"formula": "NdPdZn", "space_group": "P-62m", "property": "electric field gradients and quadrupole couplings", "method": {"name": "r²SCAN", "program": "our DFT code", "known_error": "In our tests on 74 crystals, 83 quadrupole couplings of various elements lay typically 10% from the measured ones, and within 25% four times in five, though small ones can be far off."}, "notes": ["The gradients are for atoms at rest. Vzz is the tensor's principal value of largest size. A coupling is the size of eQVzz/h, for the isotope's tabulated quadrupole moment Q (Stone, IAEA, INDC(NDS)-0833, 2021). A site's number counts its element's sites in the structure's order.", "In our tests on five metals of lanthanides with 4f in the core, each relaxed in both codes, our DFT code's and VASP's gradients at atoms other than the lanthanide and Pt differed by up to a quarter, and small ones and their asymmetries by more.", "Any hyperfine field from the 4f moments of Nd is left out.", "The remaining notes are on the crystal's structure and ground state.", "A real form can lie above another if it is made at high pressure or temperature. DFT can also misrank two forms, as r²SCAN puts rutile above anatase, and hcp Co above bcc.", "Nd is calculated as trivalent, with its 4f electrons held in the core, so their moment and levels are left out. Its PAW file is pslibrary's, regenerated with an added f projector that was set by agreement with VASP."], "caution": "Some of these results are doubtful; see the notes after them.", "values": {"sites": {"Nd": {"Vzz_1e21_V_per_m2": null}, "Pd1": {"Vzz_1e21_V_per_m2": -0.49, "asymmetry": 0.0, "isotope": "105Pd", "quadrupole_coupling_size_MHz": 7.86, "highest_NQR_line_MHz": 2.36}, "Pd2": {"Vzz_1e21_V_per_m2": 12.1, "asymmetry": 0.0, "isotope": "105Pd", "quadrupole_coupling_size_MHz": 193, "highest_NQR_line_MHz": 57.8}, "Zn": {"Vzz_1e21_V_per_m2": 1.55, "asymmetry": 0.56, "Vzz_axis": "at right angles to c", "isotope": "67Zn", "quadrupole_coupling_size_MHz": 4.58, "highest_NQR_line_MHz": 1.3}}}, "structure": {"cell": {"a": 7.394, "c": 3.961}, "sites": [["Nd", "3f", 0.4094, 0, 0], ["Pd", "1a", 0, 0, 0], ["Pd", "2d", "1/3", "2/3", 0.5], ["Zn", "3g", 0.76, 0, 0.5]], "relaxed_in": "r²SCAN", "starting_structure": "a calculated one from the Materials Project"}, "ground_state": {"method": "r²SCAN", "program": "our DFT code", "energy_above_hull_meV_per_atom": 12, "magnetic_order_without_4f_moments": "none"}, "notes_on_the_results": {"notes": ["In 10²¹ V/m², Vzz comes out as +3.21 (asymmetry 0.44) at Nd. That isn't given as a value, since the 4f electrons are frozen as a round shell, which leaves out their own gradient.", "The gradient at Pd1 and Pd2 is what is left of large parts that cancel. In our repeats of gradients over 0.3 × 10²¹ V/m² that passed our other checks, our DFT code's and VASP's sizes differed by over a quarter at 3 of 36 sites of Pd and 12 of 55 of Pt.", "At Pd1 and Pd2, a coarser mesh of k-points may change the gradient by up to a quarter, or by 0.04 × 10²¹ V/m² where it is small.", "The remaining notes are on the crystal's structure and ground state.", "The crystal lies 12 meV per atom above another structure of this formula, one built by analogy with a form of CePdZn, in space group Pnma."]}, "run_times": {"this_property": ["Our DFT code, r²SCAN single point with electric field gradients (9 atoms, 2,541 k-points): 22 s on 16 vCPUs (AMD EPYC).", "Our DFT code, r²SCAN single point with electric field gradients (9 atoms, 1,296 k-points): 46 s on 4 vCPUs (AMD EPYC).", "Together these used 8.9 vCPU-minutes."]}}